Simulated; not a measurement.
{"material": "amorphous GeO₂ on InAlAs₂", "family": "amorphous insulators on silicon, germanium and other cubic channels", "design": {"channel": "InAlAs2", "host": "Ge", "guest": "Ge", "share": 0.1, "nitrogen": 0}, "what": "one periodic stack of amorphous GeO₂ and InAlAs₂(001), with two interfaces", "formula": "Al24In24As40Ge52O116", "method": "A stack is periodic, with two abrupt interfaces on InAlAs₂(001), and has no native oxide, interlayer, hydrogen or fixed charge. Both of the channel's faces end in Al and In. The insulator has just enough extra anions to take the electrons of the faces' cut bonds. The channel is an unstrained, ordered cell of eight atoms, and not a random alloy. The insulator was melted and quenched between the faces by the learned potential PET-MAD, with every mass set to 25 u, under restraints that keep the channel whole, its back bonds free of anions, the anions apart and the film unpolarised. Then r²SCAN relaxed it for up to about eight steps at one k-point, with the channel's inner planes held, and lined up the two sides by the potentials at their atoms. The insulator's edges are medians over 6 cells of the glass alone, which PET-MAD quenched and r²SCAN relaxed. They are from PBE0 with 1/ε∞ of exact exchange, in one snapshot of PET-MAD's zero-point and 300 K vibrations. The channel's edges are HSE06's at r²SCAN's lattice, with the valence edge raised as spin–orbit coupling raises r²SCAN's. The code is our DFT code, but for the channel's lattice and spin–orbit shift and the glass's ε∞, which are VASP's.", "check_against_measurements": {"summary": "This method failed its check, against internal photoemission from one group on 12 channels and photoemission from seven groups on silicon. Between channels, a change in the insulator's conduction edge over the channel's valence edge was 0.68 eV off (root mean square), where 0.5 was allowed and predicting no change gives 0.70. A change of insulator was 0.69 eV off for electrons, against 0.64, and 0.87 for holes, against 0.92. Without silica, both were about twice as far off as predicting no change. Against internal photoemission, the conduction edges of insulators other than silica lay 0.5 eV too low on silicon, on average, and 0.5 eV too high on germanium. Barriers for holes were 0.7 eV too high on average, and Al₂O₃'s and HfO₂'s on silicon 0.9 to 2.3 eV too high. Nine of the alloy channels weren't compared, SiGe among them. The channel's gap, which the barrier for electrons subtracts, is unchecked, as are the density, the permittivity and the bonds.", "properties": {}}, "caveats": ["The potential feels no long-range field, and it sets where the ions near the interface end up, and so the interface's dipole. Melting eight pairs again in r²SCAN moved their mean barriers by up to 0.7 eV, and the standard errors leave that out.", "A stack has a gap if r²SCAN gives it over 0.3 eV at its one k-point. The others are averaged in, and the mean is unsound if they are the majority.", "By our own rule, a cell is partly crystallised if its cations' strongest Bragg peak is over half a perfect crystal's. Glassy ones have 0.15 to 0.4 of it, and some lie between.", "The hybrid's gaps of these glasses can miss those of real films by about 2 eV either way. Silica's is 9.9 eV against a measured 8.9 (Afanas'ev and Stesmans, 2000)."], "this_stack": {"electron_barrier_ev": 0.334, "hole_barrier_ev": 4.95, "r2scan_gap_at_one_k_point_ev": 0.168}, "mean_of_all_stacks": {"electron_barrier_ev": 0.67, "hole_barrier_ev": 4.614, "percent_with_a_gap": 50.0}, "partly_crystallised": false, "strongest_bragg_peak_of_the_cations": 0.264, "mean_atom_of_the_channel_faces": {"bonds_to_insulator_anions": 2.438, "bonds_to_insulator_cations": 0.125, "bonds_along_the_face": 0.0, "share_with_under_four_bonds": 0.062}, "largest_force_left_ev_angstrom": 1.262, "quench_ps": 14.7, "structure_from_learned_potential": {"lattice_angstrom": [[11.771, 0.0, 0.0], [0.0, 11.771, 0.0], [0.0, 0.0, 34.415]], "sites_fractional": [["Al", 0.0512, 0.0776, 0.448], ["In", 0.2608, 0.2468, 0.4167], ["Al", 0.0117, 0.5225, 0.439], ["In", 0.2412, 0.7423, 0.4225], ["Al", 0.5475, 0.932, 0.4411], ["In", 0.7201, 0.2209, 0.4279], ["Al", 0.5126, 0.5294, 0.4203], ["In", 0.7694, 0.6883, 0.4294], ["As", 0.1074, 0.3806, 0.3872], ["As", 0.4112, 0.1236, 0.3826], ["As", 0.1088, 0.8894, 0.3882], ["As", 0.3801, 0.6304, 0.3781], ["As", 0.6115, 0.3732, 0.3856], ["As", 0.8951, 0.1228, 0.3916], ["As", 0.6412, 0.8514, 0.3854], ["As", 0.9138, 0.6197, 0.3785], ["Al", 0.9977, 0.2511, 0.344], ["In", 0.2554, 0.0032, 0.3448], ["Al", 0.0109, 0.7622, 0.3416], ["In", 0.2426, 0.4942, 0.3413], ["Al", 0.5018, 0.2532, 0.3401], ["In", 0.7553, 0.0009, 0.3454], ["Al", 0.5063, 0.756, 0.3417], ["In", 0.7552, 0.5021, 0.3433], ["As", 0.1142, 0.125, 0.2993], ["As", 0.3858, 0.375, 0.2993], ["As", 0.1142, 0.625, 0.2993], ["As", 0.3858, 0.875, 0.2993], ["As", 0.6142, 0.125, 0.2993], ["As", 0.8858, 0.375, 0.2993], ["As", 0.6142, 0.625, 0.2993], ["As", 0.8858, 0.875, 0.2993], ["Al", 0.0, 0.0, 0.2565], ["In", 0.25, 0.25, 0.2565], ["Al", 0.0, 0.5, 0.2565], ["In", 0.25, 0.75, 0.2565], ["Al", 0.5, 0.0, 0.2565], ["In", 0.75, 0.25, 0.2565], ["Al", 0.5, 0.5, 0.2565], ["In", 0.75, 0.75, 0.2565], ["As", 0.1142, 0.375, 0.2138], ["As", 0.3858, 0.125, 0.2138], ["As", 0.1142, 0.875, 0.2138], ["As", 0.3858, 0.625, 0.2138], ["As", 0.6142, 0.375, 0.2138], ["As", 0.8858, 0.125, 0.2138], ["As", 0.6142, 0.875, 0.2138], ["As", 0.8858, 0.625, 0.2138], ["Al", 0.0, 0.25, 0.171], ["In", 0.25, 0.0, 0.171], ["Al", 0.0, 0.75, 0.171], ["In", 0.25, 0.5, 0.171], ["Al", 0.5, 0.25, 0.171], ["In", 0.75, 0.0, 0.171], ["Al", 0.5, 0.75, 0.171], ["In", 0.75, 0.5, 0.171], ["As", 0.1142, 0.125, 0.1283], ["As", 0.3858, 0.375, 0.1283], ["As", 0.1142, 0.625, 0.1283], ["As", 0.3858, 0.875, 0.1283], ["As", 0.6142, 0.125, 0.1283], ["As", 0.8858, 0.375, 0.1283], ["As", 0.6142, 0.625, 0.1283], ["As", 0.8858, 0.875, 0.1283], ["Al", 0.0063, 0.9989, 0.0848], ["In", 0.2395, 0.2585, 0.082], ["Al", 0.0047, 0.4958, 0.0837], ["In", 0.2522, 0.7459, 0.0856], ["Al", 0.5003, 0.0078, 0.0851], ["In", 0.7516, 0.249, 0.0844], ["Al", 0.4956, 0.5041, 0.0879], ["In", 0.7442, 0.7561, 0.083], ["As", 0.1055, 0.3754, 0.0358], ["As", 0.3876, 0.1333, 0.0419], ["As", 0.1279, 0.8807, 0.0435], ["As", 0.3938, 0.6273, 0.0441], ["As", 0.6089, 0.382, 0.0476], ["As", 0.8941, 0.1267, 0.0415], ["As", 0.6099, 0.8888, 0.0416], ["As", 0.8847, 0.6231, 0.0462], ["Al", 0.9071, 0.2241, 0.9774], ["In", 0.3146, 0.9574, 0.0024], ["Al", 0.0039, 0.7656, 0.0004], ["In", 0.2599, 0.501, 0.9994], ["Al", 0.488, 0.2773, 0.0012], ["In", 0.7464, 0.013, 0.9971], ["Al", 0.5045, 0.7241, 0.9884], ["In", 0.7456, 0.4987, 0.0025], ["Ge", 0.0929, 0.9967, 0.6195], ["O", 0.3362, 0.8237, 0.652], ["Ge", 0.3038, 0.1251, 0.6028], ["O", 0.4027, 0.1238, 0.4861], ["Ge", 0.5047, 0.0521, 0.6484], ["O", 0.8028, 0.4112, 0.5084], ["O", 0.495, 0.4784, 0.5837], ["Ge", 0.3707, 0.4376, 0.5612], ["O", 0.418, 0.4447, 0.8138], ["O", 0.2699, 0.1607, 0.5553], ["O", 0.9714, 0.6017, 0.5269], ["O", 0.8167, 0.6722, 0.9248], ["Ge", 0.8002, 0.9784, 0.7299], ["Ge", 0.7671, 0.1681, 0.8671], ["O", 0.773, 0.8892, 0.6893], ["O", 0.8503, 0.4587, 0.6222], ["O", 0.3878, 0.4875, 0.6592], ["Ge", 0.8609, 0.5934, 0.6], ["Ge", 0.8331, 0.5612, 0.5105], ["Ge", 0.3695, 0.7365, 0.6133], ["Ge", 0.9657, 0.7481, 0.6386], ["O", 0.4261, 0.8441, 0.9802], ["O", 0.676, 0.9759, 0.7587], ["Ge", 0.3858, 0.3927, 0.862], ["Ge", 0.3875, 0.8849, 0.6941], ["Ge", 0.3155, 0.0124, 0.4685], ["O", 0.5936, 0.869, 0.4852], ["O", 0.0386, 0.0733, 0.5799], ["Ge", 0.6242, 0.2135, 0.7895], ["O", 0.775, 0.5798, 0.5593], ["O", 0.7468, 0.1848, 0.816], ["Ge", 0.9042, 0.7083, 0.885], ["Ge", 0.1541, 0.9304, 0.9285], ["O", 0.0055, 0.6292, 0.6099], ["Ge", 0.5626, 0.878, 0.7601], ["O", 0.1428, 0.1776, 0.8751], ["O", 0.6293, 0.4711, 0.649], ["O", 0.1066, 0.8088, 0.9557], ["Ge", 0.0861, 0.3075, 0.4931], ["Ge", 0.1739, 0.2755, 0.8388], ["O", 0.3645, 0.7972, 0.5662], ["Ge", 0.5537, 0.748, 0.8393], ["O", 0.306, 0.6921, 0.7815], ["O", 0.5028, 0.6776, 0.6248], ["O", 0.2365, 0.2824, 0.4825], ["O", 0.6992, 0.037, 0.8741], ["O", 0.5787, 0.6002, 0.8411], ["O", 0.749, 0.6886, 0.4937], ["O", 0.8702, 0.853, 0.8764], ["O", 0.6599, 0.6926, 0.985], ["Ge", 0.0044, 0.2175, 0.5771], ["O", 0.2287, 0.5737, 0.9445], ["Ge", 0.0245, 0.1446, 0.9034], ["Ge", 0.7306, 0.2281, 0.7047], ["Ge", 0.3023, 0.8422, 0.7744], ["O", 0.2362, 0.0228, 0.9539], ["Ge", 0.3355, 0.2229, 0.5158], ["Ge", 0.0466, 0.6932, 0.4972], ["O", 0.7166, 0.8965, 0.9411], ["O", 0.4256, 0.3274, 0.5323], ["Ge", 0.7258, 0.3799, 0.6251], ["O", 0.421, 0.4997, 0.4589], ["O", 0.874, 0.8342, 0.9882], ["O", 0.3887, 0.0234, 0.8634], ["Ge", 0.5484, 0.505, 0.8044], ["O", 0.6757, 0.0334, 0.5447], ["O", 0.8523, 0.4623, 0.7927], ["Ge", 0.1757, 0.6263, 0.7696], ["O", 0.6124, 0.0699, 0.4518], ["O", 0.2401, 0.9922, 0.6093], ["O", 0.5198, 0.8349, 0.7129], ["Ge", 0.6979, 0.2775, 0.9472], ["O", 0.0222, 0.2767, 0.6236], ["O", 0.4331, 0.9187, 0.7808], ["O", 0.8831, 0.8893, 0.5467], ["Ge", 0.257, 0.5022, 0.6341], ["O", 0.6088, 0.7745, 0.7927], ["O", 0.5819, 0.2112, 0.9695], ["O", 0.6354, 0.4313, 0.9505], ["O", 0.0411, 0.9932, 0.4885], ["O", 0.1313, 0.2811, 0.7037], ["O", 0.8835, 0.6758, 0.7611], ["O", 0.6391, 0.0828, 0.6702], ["O", 0.4526, 0.127, 0.6088], ["Ge", 0.6919, 0.06, 0.4955], ["Ge", 0.1253, 0.432, 0.7108], ["O", 0.0213, 0.63, 0.9787], ["Ge", 0.3981, 0.1481, 0.8368], ["O", 0.8201, 0.7229, 0.6257], ["O", 0.9132, 0.1682, 0.8701], ["O", 0.2207, 0.5202, 0.7371], ["Ge", 0.1113, 0.6571, 0.9396], ["O", 0.7115, 0.2132, 0.4967], ["Ge", 0.7677, 0.7649, 0.9614], ["O", 0.0781, 0.5791, 0.8053], ["O", 0.8652, 0.6357, 0.843], ["O", 0.922, 0.9122, 0.748], ["O", 0.8155, 0.3451, 0.9743], ["Ge", 0.7496, 0.9181, 0.5666], ["O", 0.4129, 0.7807, 0.8494], ["O", 0.4021, 0.0318, 0.6838], ["Ge", 0.4057, 0.598, 0.4952], ["O", 0.6582, 0.8033, 0.5607], ["O", 0.9879, 0.7379, 0.6882], ["O", 0.0144, 0.2137, 0.4634], ["O", 0.0447, 0.6685, 0.8937], ["O", 0.454, 0.4746, 0.8956], ["O", 0.8294, 0.1194, 0.7165], ["O", 0.019, 0.2236, 0.9454], ["O", 0.6811, 0.3278, 0.579], ["Ge", 0.2757, 0.8038, 0.5258], ["O", 0.2597, 0.6363, 0.6122], ["O", 0.8746, 0.5553, 0.4586], ["O", 0.2258, 0.8558, 0.8918], ["O", 0.5067, 0.1369, 0.8021], ["O", 0.9484, 0.7885, 0.4755], ["Ge", 0.627, 0.7514, 0.5141], ["O", 0.253, 0.2179, 0.6381], ["O", 0.0416, 0.8613, 0.6197], ["O", 0.0305, 0.9981, 0.912], ["O", 0.0045, 0.4387, 0.7389], ["O", 0.3971, 0.9226, 0.4402], ["O", 0.7728, 0.3674, 0.7229], ["O", 0.6345, 0.8047, 0.876], ["Ge", 0.7324, 0.4439, 0.7629], ["Ge", 0.9705, 0.7744, 0.7365], ["Ge", 0.7641, 0.2985, 0.5377], ["O", 0.7041, 0.2746, 0.8952], ["O", 0.6118, 0.6235, 0.433], ["O", 0.3153, 0.5414, 0.5303], ["O", 0.1384, 0.4788, 0.6625], ["Ge", 0.4925, 0.4763, 0.9444], ["Ge", 0.9713, 0.3079, 0.7696], ["O", 0.0811, 0.2985, 0.5435], ["O", 0.4077, 0.3851, 0.9755], ["O", 0.444, 0.2563, 0.868], ["O", 0.6227, 0.5474, 0.7613], ["Ge", 0.3178, 0.8952, 0.8553], ["O", 0.2031, 0.0796, 0.4425], ["O", 0.1079, 0.6409, 0.453], ["O", 0.0744, 0.3317, 0.8081], ["O", 0.7457, 0.2627, 0.6555], ["O", 0.2307, 0.9031, 0.8134], ["O", 0.5252, 0.6466, 0.5197], ["Ge", 0.9304, 0.5917, 0.8002], ["O", 0.618, 0.2104, 0.7386], ["O", 0.4684, 0.6129, 0.9573], ["O", 0.2736, 0.8735, 0.7258], ["O", 0.239, 0.3924, 0.8623], ["O", 0.2712, 0.9436, 0.5105], ["O", 0.7898, 0.9657, 0.6125], ["O", 0.0724, 0.0732, 0.663], ["O", 0.8692, 0.2097, 0.5565], ["O", 0.6354, 0.3698, 0.7982], ["O", 0.7921, 0.1427, 0.9552], ["Ge", 0.7353, 0.9037, 0.8898], ["Ge", 0.9223, 0.9176, 0.499], ["Ge", 0.1161, 0.2164, 0.6584], ["O", 0.5619, 0.9181, 0.6324], ["O", 0.1361, 0.7601, 0.5306], ["Ge", 0.5058, 0.5298, 0.631], ["O", 0.107, 0.7538, 0.7549], ["O", 0.3264, 0.7251, 0.4833], ["O", 0.8103, 0.9896, 0.4759], ["Ge", 0.6984, 0.9494, 0.6514], ["O", 0.2784, 0.1991, 0.8122], ["O", 0.0644, 0.4398, 0.4765], ["O", 0.2622, 0.4077, 0.5941]]}, "structure_after_r2scan": {"lattice_angstrom": [[11.771, 0.0, 0.0], [0.0, 11.771, 0.0], [0.0, 0.0, 34.415]], "sites_fractional": [["Al", 0.0448, 0.0662, 0.4483], ["In", 0.2534, 0.2449, 0.4169], ["Al", 0.0019, 0.5181, 0.4395], ["In", 0.2346, 0.7389, 0.4222], ["Al", 0.5435, 0.9228, 0.4425], ["In", 0.7049, 0.2048, 0.4205], ["Al", 0.5051, 0.5234, 0.4218], ["In", 0.7589, 0.6808, 0.4309], ["As", 0.1021, 0.3789, 0.3876], ["As", 0.4069, 0.1253, 0.3839], ["As", 0.1039, 0.8882, 0.3892], ["As", 0.3769, 0.6279, 0.3792], ["As", 0.6071, 0.3731, 0.3847], ["As", 0.8902, 0.1167, 0.3903], ["As", 0.6384, 0.8459, 0.3862], ["As", 0.908, 0.6187, 0.38], ["Al", 0.9948, 0.2482, 0.3434], ["In", 0.2532, 0.0013, 0.3451], ["Al", 0.0076, 0.7589, 0.3419], ["In", 0.2409, 0.4921, 0.3414], ["Al", 0.4974, 0.251, 0.3397], ["In", 0.7509, 0.9943, 0.3445], ["Al", 0.503, 0.7534, 0.3418], ["In", 0.7541, 0.501, 0.3428], ["As", 0.1142, 0.125, 0.2993], ["As", 0.3858, 0.375, 0.2993], ["As", 0.1142, 0.625, 0.2993], ["As", 0.3858, 0.875, 0.2993], ["As", 0.6142, 0.125, 0.2993], ["As", 0.8858, 0.375, 0.2993], ["As", 0.6142, 0.625, 0.2993], ["As", 0.8858, 0.875, 0.2993], ["Al", 0.0, 0.0, 0.2565], ["In", 0.25, 0.25, 0.2565], ["Al", 0.0, 0.5, 0.2565], ["In", 0.25, 0.75, 0.2565], ["Al", 0.5, 0.0, 0.2565], ["In", 0.75, 0.25, 0.2565], ["Al", 0.5, 0.5, 0.2565], ["In", 0.75, 0.75, 0.2565], ["As", 0.1142, 0.375, 0.2138], ["As", 0.3858, 0.125, 0.2138], ["As", 0.1142, 0.875, 0.2138], ["As", 0.3858, 0.625, 0.2138], ["As", 0.6142, 0.375, 0.2138], ["As", 0.8858, 0.125, 0.2138], ["As", 0.6142, 0.875, 0.2138], ["As", 0.8858, 0.625, 0.2138], ["Al", 0.0, 0.25, 0.171], ["In", 0.25, 0.0, 0.171], ["Al", 0.0, 0.75, 0.171], ["In", 0.25, 0.5, 0.171], ["Al", 0.5, 0.25, 0.171], ["In", 0.75, 0.0, 0.171], ["Al", 0.5, 0.75, 0.171], ["In", 0.75, 0.5, 0.171], ["As", 0.1142, 0.125, 0.1283], ["As", 0.3858, 0.375, 0.1283], ["As", 0.1142, 0.625, 0.1283], ["As", 0.3858, 0.875, 0.1283], ["As", 0.6142, 0.125, 0.1283], ["As", 0.8858, 0.375, 0.1283], ["As", 0.6142, 0.625, 0.1283], ["As", 0.8858, 0.875, 0.1283], ["Al", 0.0074, 0.997, 0.0847], ["In", 0.2361, 0.2608, 0.0835], ["Al", 0.0066, 0.4937, 0.0847], ["In", 0.2535, 0.7431, 0.0864], ["Al", 0.4904, 0.016, 0.0868], ["In", 0.754, 0.2457, 0.0849], ["Al", 0.4994, 0.4988, 0.0878], ["In", 0.7441, 0.75, 0.085], ["As", 0.0956, 0.3654, 0.0359], ["As", 0.3828, 0.1372, 0.042], ["As", 0.1237, 0.8712, 0.043], ["As", 0.385, 0.6117, 0.0441], ["As", 0.6109, 0.3754, 0.0462], ["As", 0.8888, 0.1188, 0.04], ["As", 0.6068, 0.9022, 0.0402], ["As", 0.884, 0.621, 0.0472], ["Al", 0.9027, 0.2189, 0.9755], ["In", 0.3124, 0.9534, 0.0083], ["Al", 0.9967, 0.7509, 0.0011], ["In", 0.251, 0.4846, 0.0005], ["Al", 0.4883, 0.2727, 0.0001], ["In", 0.748, 0.0086, 0.9928], ["Al", 0.5057, 0.6988, 0.9937], ["In", 0.753, 0.4893, 0.0037], ["Ge", 0.0618, 0.9909, 0.6231], ["O", 0.2986, 0.8092, 0.6553], ["Ge", 0.2765, 0.1014, 0.5988], ["O", 0.3923, 0.121, 0.4874], ["Ge", 0.4767, 0.0329, 0.6458], ["O", 0.8029, 0.4023, 0.5127], ["O", 0.4528, 0.4747, 0.5871], ["Ge", 0.3332, 0.4302, 0.5624], ["O", 0.4051, 0.4187, 0.8152], ["O", 0.2377, 0.1394, 0.5523], ["O", 0.9595, 0.6033, 0.5285], ["O", 0.8043, 0.654, 0.9284], ["Ge", 0.7688, 0.9616, 0.7292], ["Ge", 0.7606, 0.1465, 0.8668], ["O", 0.7389, 0.8702, 0.6899], ["O", 0.8074, 0.4611, 0.6306], ["O", 0.3375, 0.4823, 0.6603], ["Ge", 0.8282, 0.5872, 0.6035], ["Ge", 0.8255, 0.553, 0.5117], ["Ge", 0.3413, 0.7314, 0.6145], ["Ge", 0.9286, 0.7399, 0.6436], ["O", 0.4676, 0.8441, 0.0019], ["O", 0.6481, 0.96, 0.7595], ["Ge", 0.3677, 0.3736, 0.8638], ["Ge", 0.3541, 0.8783, 0.695], ["Ge", 0.3111, 0.007, 0.4678], ["O", 0.5836, 0.8509, 0.485], ["O", 0.0049, 0.0659, 0.5838], ["Ge", 0.6151, 0.1907, 0.7913], ["O", 0.7597, 0.5661, 0.5605], ["O", 0.7419, 0.1601, 0.8151], ["Ge", 0.8923, 0.6874, 0.8884], ["Ge", 0.1549, 0.9111, 0.9316], ["O", 0.9724, 0.627, 0.6131], ["Ge", 0.5341, 0.8629, 0.7607], ["O", 0.133, 0.1524, 0.8728], ["O", 0.5808, 0.4517, 0.654], ["O", 0.1027, 0.7911, 0.9577], ["Ge", 0.0666, 0.299, 0.492], ["Ge", 0.1648, 0.249, 0.8361], ["O", 0.3476, 0.794, 0.5682], ["Ge", 0.5393, 0.726, 0.8384], ["O", 0.2797, 0.687, 0.7809], ["O", 0.4677, 0.6669, 0.6307], ["O", 0.2191, 0.2785, 0.4839], ["O", 0.6891, 0.0176, 0.8749], ["O", 0.5657, 0.5788, 0.8413], ["O", 0.7386, 0.6764, 0.4962], ["O", 0.8599, 0.8321, 0.8788], ["O", 0.6595, 0.6804, 0.9916], ["Ge", 0.9793, 0.2124, 0.5787], ["O", 0.2251, 0.5621, 0.9456], ["Ge", 0.0182, 0.1254, 0.9035], ["Ge", 0.7019, 0.2107, 0.7046], ["Ge", 0.2765, 0.8376, 0.7761], ["O", 0.2545, 0.9927, 0.954], ["Ge", 0.313, 0.2118, 0.5165], ["Ge", 0.0324, 0.6922, 0.4971], ["O", 0.7013, 0.8773, 0.9412], ["O", 0.3946, 0.3124, 0.5397], ["Ge", 0.6867, 0.3762, 0.6281], ["O", 0.4109, 0.4869, 0.4595], ["O", 0.8695, 0.8266, 0.9872], ["O", 0.3788, 0.001, 0.8669], ["Ge", 0.5355, 0.4785, 0.8061], ["O", 0.6526, 0.0207, 0.545], ["O", 0.8373, 0.4437, 0.794], ["Ge", 0.1503, 0.6201, 0.7695], ["O", 0.604, 0.0625, 0.4539], ["O", 0.2055, 0.9736, 0.6091], ["O", 0.4839, 0.8238, 0.7143], ["Ge", 0.6916, 0.2729, 0.9441], ["O", 0.0112, 0.2765, 0.6239], ["O", 0.4101, 0.9071, 0.7841], ["O", 0.8668, 0.8846, 0.5479], ["Ge", 0.2126, 0.5058, 0.6322], ["O", 0.5824, 0.7528, 0.7904], ["O", 0.5803, 0.2036, 0.9684], ["O", 0.6269, 0.4215, 0.9452], ["O", 0.0343, 0.9875, 0.4907], ["O", 0.1358, 0.2842, 0.7001], ["O", 0.8569, 0.6649, 0.7676], ["O", 0.6101, 0.0628, 0.6683], ["O", 0.4256, 0.0954, 0.6039], ["Ge", 0.6806, 0.067, 0.4981], ["Ge", 0.1038, 0.4294, 0.7091], ["O", 0.0114, 0.615, 0.9785], ["Ge", 0.3896, 0.1266, 0.8407], ["O", 0.7848, 0.7161, 0.629], ["O", 0.9064, 0.137, 0.8697], ["O", 0.1954, 0.518, 0.7361], ["Ge", 0.1046, 0.641, 0.9405], ["O", 0.6863, 0.2162, 0.5032], ["Ge", 0.7602, 0.7524, 0.964], ["O", 0.0583, 0.5644, 0.8055], ["O", 0.8499, 0.6077, 0.8482], ["O", 0.8902, 0.8978, 0.7484], ["O", 0.8109, 0.3396, 0.9707], ["Ge", 0.7288, 0.9061, 0.5652], ["O", 0.3995, 0.7581, 0.8503], ["O", 0.3739, 0.0218, 0.6819], ["Ge", 0.3917, 0.5855, 0.4955], ["O", 0.6417, 0.7882, 0.561], ["O", 0.9417, 0.7053, 0.6927], ["O", 0.002, 0.2028, 0.4618], ["O", 0.0346, 0.6522, 0.8951], ["O", 0.4271, 0.4657, 0.8962], ["O", 0.8003, 0.1008, 0.715], ["O", 0.015, 0.2137, 0.9432], ["O", 0.6483, 0.3361, 0.5806], ["Ge", 0.2655, 0.7976, 0.5255], ["O", 0.2259, 0.6382, 0.6101], ["O", 0.8645, 0.5473, 0.46], ["O", 0.2194, 0.8309, 0.8945], ["O", 0.5046, 0.1127, 0.809], ["O", 0.9319, 0.7879, 0.4763], ["Ge", 0.6117, 0.734, 0.514], ["O", 0.2415, 0.2033, 0.6336], ["O", 0.9995, 0.8658, 0.6363], ["O", 0.0314, 0.9828, 0.9174], ["O", 0.985, 0.4167, 0.7379], ["O", 0.3931, 0.9171, 0.44], ["O", 0.7583, 0.3413, 0.7254], ["O", 0.6248, 0.7851, 0.8735], ["Ge", 0.7189, 0.421, 0.7646], ["Ge", 0.9383, 0.7591, 0.7393], ["Ge", 0.7413, 0.3005, 0.542], ["O", 0.6984, 0.2589, 0.8921], ["O", 0.6005, 0.6176, 0.4384], ["O", 0.2924, 0.5321, 0.5287], ["O", 0.0966, 0.4896, 0.6627], ["Ge", 0.4855, 0.4712, 0.9429], ["Ge", 0.9664, 0.2797, 0.7649], ["O", 0.0518, 0.2845, 0.5425], ["O", 0.4059, 0.3821, 0.9759], ["O", 0.4253, 0.238, 0.8724], ["O", 0.6055, 0.5201, 0.7622], ["Ge", 0.3069, 0.8738, 0.8574], ["O", 0.1969, 0.0753, 0.4438], ["O", 0.0958, 0.6381, 0.454], ["O", 0.0718, 0.3016, 0.8023], ["O", 0.7053, 0.2529, 0.6563], ["O", 0.2115, 0.8898, 0.8177], ["O", 0.5085, 0.6311, 0.5224], ["Ge", 0.9098, 0.5737, 0.8036], ["O", 0.595, 0.1923, 0.7408], ["O", 0.4731, 0.6122, 0.9544], ["O", 0.2442, 0.8798, 0.729], ["O", 0.2211, 0.369, 0.8604], ["O", 0.2706, 0.9369, 0.5102], ["O", 0.7602, 0.95, 0.6126], ["O", 0.0589, 0.0759, 0.6654], ["O", 0.8358, 0.2137, 0.5679], ["O", 0.626, 0.3463, 0.8014], ["O", 0.7904, 0.1363, 0.9519], ["Ge", 0.7233, 0.8829, 0.8899], ["Ge", 0.9109, 0.9175, 0.5006], ["Ge", 0.109, 0.2142, 0.6563], ["O", 0.5295, 0.8943, 0.6333], ["O", 0.1237, 0.7611, 0.5298], ["Ge", 0.4626, 0.5186, 0.6349], ["O", 0.0779, 0.7462, 0.7559], ["O", 0.3183, 0.7167, 0.4843], ["O", 0.8048, 0.0032, 0.48], ["Ge", 0.6677, 0.926, 0.6502], ["O", 0.2752, 0.1732, 0.8125], ["O", 0.0503, 0.4341, 0.4777], ["O", 0.2166, 0.409, 0.5932]]}, "definitions": "The barrier for holes is the channel's valence edge less the insulator's, and that for electrons is the insulator's conduction edge less the channel's. By our own rule, the glass's valence edge passes over one filled level for every 20 anions, which in oxides usually puts it 0.2 to 0.7 eV under the highest, and with nitrogen can put it further. Its conduction edge passes over up to as many empty levels that are spread over fewer than ten atoms.", "run_times": ["r²SCAN and HSE06 on the channel's crystal in our DFT code (8 atoms): 322 s on 16 vCPUs (Intel Xeon).", "melt, quench and vibrations of the glass with PET-MAD, 6 runs (114 atoms): 2,234 to 2,953 s each on 4 vCPUs (AMD EPYC).", "r²SCAN relaxation of the glass in our DFT code, 6 runs (114 atoms): 148 to 634 s each on 16 vCPUs (AMD EPYC, Intel Xeon).", "levels of the glass in our DFT code, once with HSE06 and twice with dielectric-dependent PBE0, 6 runs (114 atoms): 408 to 4,064 s each on 16 vCPUs (AMD EPYC, Intel Xeon).", "melt and quench of the insulator on the channel with PET-MAD, 10 runs (256 atoms): 1,246 to 1,752 s each on 16 vCPUs (AMD EPYC, Intel Xeon).", "r²SCAN relaxation of the stack in our DFT code, 10 runs (256 atoms): 335 to 808 s each on 16 vCPUs (AMD EPYC, Intel Xeon)."]}